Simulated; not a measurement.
{"fragment": "CH3", "formula": "CH3", "face": "NiAl(110)", "about": "Part of a network of reactions for the thermal atomic layer deposition of NiAl on itself. The slab was cut from the crystal at rev-vdW-DF2's lattice (a = 2.881 Å), and is 6.2 Å thick, with its lowest 50% of atoms held and Al and Ni outermost. In rev-vdW-DF2 it had the lowest surface energy of 8 endings of 5 low-index faces that aren't polar, each in its smallest cell, at chemical potentials midway between those of the film's equilibria with its two neighbouring solids. In rev-vdW-DF2's tests of this slab with Cl, CO and an adatom, a finer k-mesh than the energies' moved an energy of adsorption by up to 0.02 eV (1.2%), a wider cell (where the site was the same) by 0.01 eV (1.1%), and more held layers by 0.04 eV (2.9%), where the percentages are of those energies' mean size.", "method": "Plane-wave PAW DFT. rev-vdW-DF2 made the structures and vibrations, from starts that learned potentials proposed, and r²SCAN+rVV10, optB88-vdW and RPBE are single points on those structures. optB88-vdW is close kin to rev-vdW-DF2, so their agreement shows little, and RPBE has no dispersion, so it binds large fragments too weakly. A star marks what is adsorbed. Each fragment is alone in its cell on a clean face, where a film that grows is crowded and rough. Energies are electronic, with no zero-point energy unless they say so. The slab is Al32Ni32, with its lowest 32 atoms held, in a cell of 0.94 nm² by 22.5 Å, with a dipole correction. Its k-mesh is 2×2 shifted for structures and 3×3 for energies, which are extrapolated from a Gaussian smearing of 0.2 eV. Each energy had a search for lower electronic states. rev-vdW-DF2's also tested for a magnet, and the other methods have spin only where it found one. Free molecules and solids were relaxed in rev-vdW-DF2 too, in cells and meshes of their own, and each method has one cutoff for them and the slab. Atoms count as bonded within 1.22 times the sum of their covalent radii plus 0.1 Å, and hollows of different stacking aren't told apart. Wavenumbers are with the slab held still, so by the reduced mass the stretch of a bond to one of its atoms is too low, by up to about half where that atom is much the lighter.", "search": "The learned potential PET-MAD relaxed 32 starts, which were made by docking it at random sites. It then tried 16 changes to the lowest. Another learned potential relaxed 96 more starts. DFT relaxed 5 of the proposed structures.", "known_errors": ["Against 9 binding energies of H, O and small molecules on Ru, Rh and Ir, derived from measurements, the mean absolute error was 0.33 eV (29% of the mean size) in rev-vdW-DF2, 0.49 (43%) in r²SCAN+rVV10, 0.33 (29%) in optB88-vdW and 0.29 (25%) in RPBE. In rev-vdW-DF2, all of them were too strong. RPBE's error is mostly that of NH₃ and two alkanes, which it binds too weakly or not at all. In rev-vdW-DF2, 7 differences between them of over 0.2 eV (0.61 on average) were 25% off, and 100% had the right sign. So rev-vdW-DF2 missed our pass mark (0.2 eV and 25%, with differences under 50% off and 85% right in sign). Trends between faces are barely tested. No measured case had a halogen, a precursor or a large ligand, or was on Mo or a compound.", "A random 75 early fragments were searched again, about three times as hard and from another seed. In rev-vdW-DF2 that found a state over 0.1 eV lower (3% of a mean formation energy) in 6 of them, by at most 0.8 eV. The larger ones among them had had about 50 to 65 starts on PET-MAD, where later ones have 112."], "adsorption_energy_eV": {"reaction": "CH3(g) → CH3*", "unpaired_electrons_in_the_gas": 1, "rev-vdW-DF2": -1.69, "r²SCAN+rVV10": -1.69, "optB88-vdW": -1.59, "RPBE": -1.12, "range": "0.57 eV, 37% of their mean size (0.10 eV without RPBE)", "signs": "agree"}, "formation_energy_eV": {"reaction": "CH4(g) → CH3* + 0.5 H2(g)", "rev-vdW-DF2": 0.77, "r²SCAN+rVV10": 0.66, "optB88-vdW": 0.82, "RPBE": 1.25, "range": "0.59 eV, 67% of their mean size (0.16 eV without RPBE)", "signs": "agree"}, "desorption": {"about": "Whole, by detailed balance with an ideal gas, assuming that every collision sticks with no barrier, on 15 sites a nm². It may react sooner. The adsorbate's atoms vibrate harmonically on a rigid slab, with imaginary modes and those under 50 cm⁻¹ raised to that, which understates the entropy of what is loosely bound.", "°C": [200, 300, 400], "rev-vdW-DF2_zero_point_change_on_adsorbing_eV": 0.11, "free_energy_of_adsorption_at_10_Pa_eV": {"rev-vdW-DF2": [-0.46, -0.21, 0.03], "r²SCAN+rVV10": [-0.46, -0.22, 0.02], "optB88-vdW": [-0.36, -0.12, 0.12], "RPBE": [0.11, 0.36, 0.6]}, "log10_rate_constant_per_s": {"rev-vdW-DF2": [-0.5, 2.4, 4.4], "r²SCAN+rVV10": [-0.6, 2.4, 4.4], "optB88-vdW": [0.5, 3.3, 5.2], "RPBE": [5.5, 7.4, 8.7], "range": [6.1, 5.0, 4.3], "range_without_RPBE": [1.1, 0.9, 0.8]}}, "in_rev-vdW-DF2": {"bonded": "C to 1 Al and 2 Ni", "bonds_to_the_slab_Å": {"C1–Al(s)": [2.17], "C1–Ni(s)": [2.27, 2.27]}, "own_bonds_Å": {"C1–H2": 1.11, "C1–H3": 1.11, "C1–H4": 1.11}, "bader_charge_e": -0.57, "bader_charges_e": {"C1": -0.66, "H2": 0.03, "H3": 0.03, "H4": 0.03}, "work_function_eV": {"clean": 4.89, "with_it": 4.52}, "d_band_centre_of_the_bonded_atoms_when_clean_eV": -1.53, "largest_move_of_a_slab_atom_Å": 0.11, "wavenumbers_cm-1": "162 203 326 404 508 539 1176 1329 1350 2802 2853 2883", "poses_and_their_eV_above_it_on_the_structures_mesh": [["C to 1 Al and 2 Ni", 0.0], ["C to 1 Al", 0.04], ["C to 1 Al and 1 Ni", 0.05], ["C to 1 Al and 1 Ni", 0.11]], "structure_Å": "C1 0.00 0.00 1.58; H2 -0.97 -0.40 1.94; H3 0.77 -0.55 2.16; H4 0.06 1.05 1.94; Al(s) 1.19 -0.85 -0.03; Ni(s) 0.25 1.50 -0.10; Ni(s) -1.34 -0.74 -0.10"}, "run_times": ["a search for a fragment's poses with the learned potential PET-MAD (68 atoms): 103 s on 16 vCPUs (AMD EPYC).", "relaxations with a learned potential, and not DFT (68 atoms): 11 s on one shared H100.", "rev-vdW-DF2 relaxation of a slab, 6 runs (64 to 68 atoms): 23 to 79 s each on 16 vCPUs (AMD EPYC).", "rev-vdW-DF2 single point on a slab, with a search for lower electronic states, 4 runs (64 to 68 atoms): 11 to 148 s each on 16 vCPUs (AMD EPYC).", "r²SCAN+rVV10 single point on a slab, with a search for lower electronic states, 2 runs (64 to 68 atoms): 67 to 71 s each on 16 vCPUs (AMD EPYC).", "optB88-vdW single point on a slab, with a search for lower electronic states, 2 runs (64 to 68 atoms): 18 to 39 s each on 16 vCPUs (AMD EPYC).", "RPBE single point on a slab, with a search for lower electronic states, 2 runs (64 to 68 atoms): 17 to 20 s each on 16 vCPUs (AMD EPYC).", "rev-vdW-DF2 force constants of an adsorbate by finite differences in the DFT code (68 atoms): 188 s on 16 vCPUs (AMD EPYC)."]}